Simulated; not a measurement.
{"formula": "EuBi2", "space_group": "Cmcm", "property": "magnetic moments under pressure", "method": {"name": "r²SCAN+rVV10, from cells of slightly less and more volume with the shape and atoms relaxed, at 0 K", "program": "dft", "known_error": "In our tests of r²SCAN on three strongly magnetic metals, the net moment's fall with pressure was within 12% of the measured one in two of them, but three times too small in YFe₂, and in 29 crystals whose d ln m/d ln V was 1 or more, another meta-GGA found no magnetic order in half, and typically differed by a factor of two in the rest."}, "notes": ["The values leave out spin–orbit coupling.", "The remaining notes are on the crystal's structure and ground state.", "r²SCAN can make the volume of a compound of divalent Eu 5% too small."], "caution": "The crystal's structure or ground state is in some doubt; see the notes after the results.", "values": {"log_moment_slope_with_log_volume": 0.02, "hydrostatic_bulk_modulus_GPa": 42.6}, "structure": {"cell": {"a": 4.764, "b": 17.229, "c": 4.556}, "sites": [["Eu", "4c", 0, 0.1009, 0.25], ["Bi", "4c", 0, 0.436, 0.25], ["Bi", "4c", 0, 0.7459, 0.25]], "relaxed_in": "r²SCAN+rVV10", "starting_structure": "a calculated one from the Materials Project"}, "ground_state": {"method": "r²SCAN+rVV10", "program": "dft", "energy_above_hull_meV_per_atom": 0, "magnetic_order": "antiferromagnetic"}, "notes_on_the_results": {"notes": ["With 2% less and more volume (steps of 0.02 in ln V), and the shape and atoms relaxed, in the same magnetic order, the pressure changes by +0.89 and −0.81 GPa, which is a bulk modulus of 42.6 GPa. Each 1% of volume changes a by 0.32%, b by 0.49% and c by 0.19%.", "The integral of the spin density's size, which is 2.39 μB per atom, changes by −0.05% when squeezed and by +0.05% when stretched, so d ln m/d ln V is 0.02.", "The remaining notes are on the crystal's structure and ground state.", "r²SCAN puts europium's filled 4f states too high, which often closes a gap. In that functional the crystal's electrons nearly fill whole bands, so the real one may well be a semiconductor.", "r²SCAN+rVV10 can choose the wrong magnetic order in a metal."]}, "run_times": {"this_property": ["r²SCAN+rVV10 relaxation in a fixed cell, 7 runs (12 atoms, 252 k-points, spin-polarised): from 38 s (1 step) to 80 s (4 steps) on 16 vCPUs (AMD EPYC), summing to 7.5 min."]}}